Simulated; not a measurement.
{"material": "amorphous Hf₆₂Ti₂₀La₁₀Nb₈ oxide", "family": "optical oxide films and glasses", "design": {"base": "Hf", "second": "La", "second_percent": 10, "third": "Ti", "third_percent": 20, "fourth": "Nb", "fourth_percent": 8}, "nominal_atomic_percent": {"Hf": 20.74, "La": 3.34, "Nb": 2.68, "O": 66.56, "Ti": 6.69}, "method": "One cell of this glass, which learned potentials quenched from the melt and DFT then relaxed. One cell's values scatter about the glass's. Springs kept the hot anions from pairing. So fast a quench leaves more disorder than a real glass has, and the composition may really crystallise or unmix. VASP then calculated the cells in r²SCAN+rVV10 at one k-point, without spin. A cell counts as relaxed if no force is over 0.15 eV/Å. A learned potential proposes how the ions follow a strain or a field, and directions in which it slides are pinned. That can leave one cell's modulus a fifth too high. The moduli are Voigt's averages, an upper bound. Neighbours are counted within 1.32 times the cation's usual distance to its three nearest anions, and their means are over the cations. The mean bond length averages each kind of bond's median. The formation energy is from the elements' crystals and molecules, whose runs had their own cutoff and k-meshes, with no correction. The electrons' responses are plain r²SCAN's. The spectrum is of independent electrons on a finer mesh, with the empty bands raised by HSE06's shift. Tauc's line is fitted where α is 30,000 to 200,000 per cm, and no gap is given where it ends well below the cells' lowest transitions. The index is at 633 nm, from ε∞ in a finite field, with that spectrum's dispersion.", "check_against_measurements": {"summary": "Against measurements on dense films and bulk glasses of oxides and oxynitrides, this method's mean error, and its root-mean-square error in a change, were: density 1% low and 5% (45 cases); Young's modulus 18% low and 21% (29 cases); index 1% high and 3% (34 cases); dielectric constant κ 3% low and 37% (76 cases); Tauc gap 13% low and 23% (31 cases, and 1 with no value). Over amorphous materials of all sorts, they were 1% high and 2% for 50 bond lengths, and 1% high and 13% for 53 coordination numbers. No formation energy or thermal conductivity was compared.", "properties": {"density": {"bar": "met", "least_change_taken_as_resolved": "12%"}, "Young's modulus": {"bar": "missed, with an error in a change of 21% (23% among films), against a bar of 11% and 64% for predicting no change", "least_change_taken_as_resolved": "26%"}, "refractive index": {"bar": "missed, with an error in a change of 4.1% among films, against a bar of 3.5% and 19% for predicting no change", "least_change_taken_as_resolved": "7%"}, "dielectric constant κ": {"bar": "missed, with an error in a change of 37% (45% among films), against a bar of 15% and 90% for predicting no change", "least_change_taken_as_resolved": "57%"}, "Tauc gap": {"bar": "missed, with an error in a change of 23%, against a bar of 9% and 39% for predicting no change", "least_change_taken_as_resolved": "26%"}, "mean bond length": {"bar": "missed, with an error in a change of 2.7% among films, against a bar of 2% and 22% for predicting no change", "least_change_taken_as_resolved": "4%"}, "mean coordination number": {"bar": "missed, with an error in a change of 13% (15% among films), against a bar of 10% and 69% for predicting no change", "least_change_taken_as_resolved": "17%"}}}, "atoms_in_the_cell": {"Hf": 21, "La": 3, "Nb": 3, "O": 66, "Ti": 6}, "density_g_per_cm3": 7.556, "youngs_modulus_gpa": 125.752, "mean_coordination": 6.152, "mean_bond_length_angstrom": 2.099, "formation_energy_ev_per_atom": -3.569, "bulk_modulus_gpa": 111.865, "shear_modulus_gpa": 47.9, "failures": [], "structure_from_the_learned_potential": {"cubic_cell_side_angstrom": 10.866, "positions_angstrom": {"Hf": [[6.561, 1.331, 9.245], [0.505, 5.674, 7.885], [7.914, 4.324, 2.973], [1.737, 5.14, 0.279], [5.412, 9.267, 7.668], [7.474, 8.991, 10.109], [9.195, 7.688, 3.876], [6.142, 9.826, 4.351], [0.276, 10.532, 5.493], [0.105, 10.13, 2.294], [4.053, 1.247, 6.913], [0.511, 4.973, 3.858], [6.191, 6.712, 4.94], [9.538, 0.829, 8.08], [3.941, 2.906, 10.617], [4.88, 10.692, 1.411], [2.288, 8.327, 7.407], [6.633, 7.048, 1.649], [3.92, 8.328, 10.386], [2.963, 10.781, 3.926], [9.756, 6.898, 0.439]], "La": [[4.044, 4.381, 3.483], [4.313, 4.838, 7.74], [8.347, 4.12, 6.75]], "Nb": [[6.494, 1.929, 4.728], [1.2, 2.816, 6.111], [9.177, 7.997, 7.508]], "O": [[9.838, 2.042, 9.751], [10.528, 1.54, 6.245], [9.301, 8.044, 9.562], [6.54, 6.951, 10.364], [8.381, 2.707, 1.532], [2.365, 1.616, 10.316], [8.852, 5.181, 10.58], [5.404, 6.349, 3.174], [3.117, 4.004, 1.28], [4.515, 9.62, 3.212], [2.357, 4.057, 9.516], [5.857, 0.357, 7.569], [5.505, 9.595, 9.653], [4.852, 5.497, 5.612], [6.386, 0.583, 2.906], [2.341, 6.097, 3.397], [0.459, 5.835, 1.686], [9.371, 6.059, 7.636], [1.866, 3.461, 4.42], [2.315, 6.247, 7.271], [0.354, 3.501, 7.995], [10.693, 8.14, 1.881], [5.306, 1.565, 0.263], [4.675, 0.466, 5.077], [3.33, 10.126, 0.204], [0.271, 3.601, 0.164], [5.502, 8.497, 5.76], [2.682, 7.048, 0.719], [0.118, 4.523, 5.87], [8.392, 7.759, 5.765], [7.399, 3.112, 10.014], [6.701, 5.078, 8.201], [1.798, 9.278, 5.673], [8.085, 2.855, 4.75], [0.504, 10.539, 0.377], [1.983, 9.14, 2.8], [5.278, 8.543, 1.063], [5.45, 2.729, 6.056], [4.727, 2.3, 8.698], [0.759, 0.726, 8.66], [7.342, 0.27, 5.227], [7.974, 2.028, 7.742], [7.029, 10.758, 0.444], [6.065, 3.193, 3.287], [8.617, 6.317, 2.351], [7.111, 8.25, 3.503], [9.178, 0.128, 2.171], [9.822, 9.903, 7.026], [0.925, 0.458, 3.672], [0.3, 7.751, 7.465], [3.54, 0.991, 2.419], [10.822, 6.784, 4.368], [7.313, 8.456, 8.036], [8.227, 8.263, 0.952], [0.469, 6.169, 9.854], [9.861, 4.042, 3.163], [2.815, 3.017, 7.024], [2.018, 8.891, 9.347], [10.035, 9.491, 4.148], [6.721, 5.028, 1.307], [7.722, 5.454, 4.708], [3.537, 10.155, 7.49], [4.923, 4.646, 10.113], [4.17, 7.706, 8.391], [2.185, 1.006, 5.739], [8.156, 10.736, 9.161]], "Ti": [[7.758, 0.947, 1.712], [0.894, 2.597, 9.577], [1.674, 7.392, 2.33], [6.709, 5.082, 10.061], [1.729, 10.645, 10.02], [9.097, 3.362, 10.823]]}}, "structure_relaxed_by_dft": {"cubic_cell_side_angstrom": 10.834, "positions_angstrom": {"Hf": [[6.532, 1.454, 9.073], [0.488, 5.674, 7.839], [7.9, 4.311, 2.961], [1.749, 5.098, 0.295], [5.392, 9.235, 7.671], [7.464, 8.969, 10.105], [9.158, 7.663, 3.838], [6.123, 9.812, 4.339], [0.281, 10.522, 5.459], [0.082, 10.109, 2.277], [3.993, 1.227, 6.878], [0.504, 4.967, 3.833], [6.19, 6.711, 4.952], [9.509, 0.823, 8.084], [3.961, 2.846, 10.655], [4.9, 10.58, 1.354], [2.285, 8.28, 7.343], [6.601, 7.017, 1.643], [3.88, 8.258, 10.327], [2.962, 10.8, 3.84], [9.758, 6.867, 0.433]], "La": [[4.031, 4.387, 3.548], [4.295, 4.796, 7.746], [8.339, 4.151, 6.709]], "Nb": [[6.471, 1.935, 4.714], [1.163, 2.819, 6.116], [9.15, 8.004, 7.481]], "O": [[9.828, 2.023, 9.743], [10.481, 1.543, 6.252], [9.3, 8.061, 9.534], [6.535, 6.948, 10.317], [8.299, 2.713, 1.491], [2.371, 1.582, 10.326], [8.849, 5.185, 10.537], [5.42, 6.3, 3.189], [3.141, 3.986, 1.315], [4.513, 9.604, 3.168], [2.404, 3.984, 9.541], [5.816, 0.355, 7.502], [5.476, 9.536, 9.666], [4.844, 5.505, 5.627], [6.348, 0.647, 2.938], [2.328, 6.126, 3.421], [0.477, 5.805, 1.712], [9.329, 6.07, 7.633], [1.846, 3.471, 4.422], [2.304, 6.2, 7.221], [0.362, 3.513, 8.0], [10.662, 8.103, 1.908], [5.448, 1.513, 0.187], [4.637, 0.475, 5.04], [3.315, 10.072, 0.177], [0.285, 3.583, 0.184], [5.491, 8.498, 5.755], [2.661, 7.004, 0.696], [0.075, 4.508, 5.866], [8.345, 7.771, 5.748], [7.428, 3.166, 9.911], [6.678, 5.092, 8.155], [1.781, 9.249, 5.632], [8.067, 2.858, 4.717], [0.47, 10.461, 0.335], [1.988, 9.153, 2.738], [5.166, 8.408, 1.078], [5.379, 2.733, 6.026], [4.668, 2.304, 8.664], [0.78, 0.738, 8.62], [7.331, 0.283, 5.206], [7.975, 2.029, 7.649], [6.967, 10.438, 0.714], [6.037, 3.213, 3.279], [8.603, 6.267, 2.344], [7.08, 8.231, 3.481], [9.162, 0.213, 2.182], [9.8, 9.893, 7.032], [0.919, 0.477, 3.633], [0.305, 7.737, 7.428], [3.57, 1.02, 2.319], [10.729, 6.734, 4.424], [7.312, 8.518, 8.015], [8.23, 8.184, 0.959], [0.492, 6.125, 9.824], [9.845, 3.995, 3.127], [2.774, 2.995, 7.031], [2.0, 8.831, 9.293], [10.01, 9.47, 4.122], [6.711, 5.01, 1.273], [7.734, 5.467, 4.699], [3.5, 10.122, 7.487], [4.934, 4.59, 10.098], [4.159, 7.652, 8.345], [2.151, 1.01, 5.698], [8.06, 10.823, 9.26]], "Ti": [[7.685, 0.93, 1.696], [0.922, 2.572, 9.567], [1.692, 7.392, 2.313], [6.705, 5.083, 10.03], [1.732, 10.578, 9.977], [9.09, 3.363, 10.798]]}}, "run_times": ["melt and quench on the learned potential PET-MAD-S 1.6 (with VASP's single points, to correct its pressure), 6 runs (99 to 102 atoms): 7,297 to 9,188 s each on 4 vCPUs (AMD EPYC).", "r²SCAN+rVV10 relaxation in VASP, 6 runs (99 to 102 atoms): 855 to 5,421 s each on 16 vCPUs (AMD EPYC, Intel Xeon).", "r²SCAN response to a field in VASP, 4 runs (99 to 102 atoms): 3,549 to 6,876 s each on 16 vCPUs (AMD EPYC).", "r²SCAN+rVV10 force constants in VASP, 4 runs (99 to 102 atoms): 1,127 to 1,415 s each on 16 vCPUs (AMD EPYC).", "r²SCAN+rVV10 elastic constants in VASP, 6 runs (99 to 102 atoms): 1,978 to 4,944 s each on 16 vCPUs (AMD EPYC, Intel Xeon).", "HSE06 levels in VASP, 4 runs (99 to 102 atoms): 301 to 1,466 s each on 16 vCPUs (AMD EPYC).", "r²SCAN optical spectrum in VASP, 4 runs (99 to 102 atoms): 646 to 1,544 s each on 16 vCPUs (AMD EPYC, Intel Xeon).", "r²SCAN response to a field in VASP (again, by damped steps, as the Born charges had missed their sum rule) (99 atoms): 5,058 s on 16 vCPUs (AMD EPYC)."]}